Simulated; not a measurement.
{"formula": "AuI", "space_group": "P4_2/ncm", "property": "Seebeck coefficient against doping and temperature", "of": {"carriers": "holes"}, "method": {"name": "Boltzmann equation at a constant relaxation time, on r²SCAN's bands with spin–orbit coupling and without rVV10", "program": "The DFT code and BoltzTraP2 26.3.1", "known_error": "In our only tests with gaps over 1 eV in r²SCAN, on three oxides and TiCoSb, whose gaps reach 2.2 eV, it fell short of all 14 measured coefficients, typically by a third. Our checks add no k-points between the lines that a note describes, so a value can occasionally be off by several times what they show, above all where many bands cross near an edge, as in a supercell."}, "notes": ["Each mass is that of one parabolic band with as many holes and the same conductivity or Seebeck coefficient.", "The values without an axis are for grains of all orientations side by side.", "While one sign of carrier conducts, the coefficient depends on how the relaxation time changes with energy, and not on its length. The second set of values has scattering in proportion to the density of states, which in doped crystals missed measurements by more, nearly always falling short, and sometimes had the wrong sign.", "Doping only moves the Fermi level in the static crystal's bands, which is crude at 10²¹ per cm³. Phonon drag and polarons are left out, and whether the crystal can be so doped or so heated isn't calculated.", "The remaining notes are on the crystal's structure and ground state.", "In our tests on compounds of Rh, Ir, Pd, Pt or Au with oxygen or a halogen, the gap in r²SCAN+rVV10 was typically 30 to 50% narrower than HSE06's, which may itself be too wide.", "With spin–orbit coupling a gap in r²SCAN+rVV10 is usually too narrow, so it needn't be nearer the real one than the gap without."], "structure": {"origin_choice": 2, "cell": {"a": 4.249, "c": 14.137}, "sites": [["Au", "4c", 0, 0, 0.5], ["I", "4e", 0.25, 0.25, 0.1528]], "relaxed_in": "r²SCAN+rVV10", "starting_structure": "a measured one from the Crystallography Open Database"}, "values": {"net_doping_per_cm3": [1e+18, 1e+19, 1e+20, 1e+21], "seebeck_coefficient_microvolt_per_K": {"300 K": [407, 216, 74, 59], "600 K": [509, 314, 148, 91], "900 K": [591, 396, 220, 117]}, "seebeck_coefficient_with_scattering_by_density_of_states_microvolt_per_K": {"300 K": [355, 167, 32, -9], "600 K": [441, 246, 75, 2], "900 K": [498, 302, 119, 16]}, "seebeck_coefficient_by_axis_microvolt_per_K": {"a": {"300 K": [407, 217, 76, 61], "600 K": [513, 318, 154, 95], "900 K": [598, 403, 228, 121]}, "c": {"300 K": [405, 214, 60, 10], "600 K": [487, 291, 109, 20], "900 K": [537, 341, 154, 39]}}, "conductivity_over_relaxation_time_1e18_per_ohm_m_s": {"300 K": [0.057, 0.56, 4.8, 31], "600 K": [0.049, 0.49, 4.3, 30], "900 K": [0.042, 0.42, 3.9, 29]}, "conductivity_over_relaxation_time_by_axis_1e18_per_ohm_m_s": {"a": {"300 K": [0.072, 0.71, 6.1, 44], "600 K": [0.064, 0.63, 5.7, 43], "900 K": [0.056, 0.56, 5.2, 41]}, "c": {"300 K": [0.026, 0.25, 2.0, 4.0], "600 K": [0.021, 0.2, 1.6, 3.9], "900 K": [0.015, 0.15, 1.2, 3.7]}}, "undoped_seebeck_coefficient_microvolt_per_K": {"900 K": 1}, "undoped_seebeck_coefficient_with_scattering_by_density_of_states_microvolt_per_K": {"900 K": 615}, "undoped_seebeck_coefficient_by_axis_microvolt_per_K": {"a": {"900 K": 202}, "c": {"900 K": -581}}, "undoped_conductivity_over_relaxation_time_1e18_per_ohm_m_s": {"900 K": 0.0015}, "undoped_conductivity_over_relaxation_time_by_axis_1e18_per_ohm_m_s": {"a": {"900 K": 0.0017}, "c": {"900 K": 0.0011}}, "undoped_carriers_of_each_sign_per_cm3": {"900 K": 1.9e+16}, "fermi_level_below_the_valence_band_top_eV": {"300 K": [-0.06, 0.01, 0.13, 0.4], "600 K": [-0.18, -0.05, 0.11, 0.38], "900 K": [-0.33, -0.14, 0.06, 0.35]}, "conductivity_mass_in_electron_masses": {"300 K": [0.5, 0.51, 0.59, 0.91], "600 K": [0.57, 0.58, 0.65, 0.93], "900 K": [0.67, 0.67, 0.73, 0.98]}, "seebeck_mass_in_electron_masses": {"300 K": [0.51, 0.51, 0.55, 2.0], "600 K": [0.56, 0.57, 0.65, 1.6], "900 K": [0.71, 0.72, 0.82, 1.5]}, "highest_power_factor_over_relaxation_time_1e10_W_per_m_K2_s": {"300 K": 11, "600 K": 25, "900 K": 40}, "doping_at_that_power_factor_per_cm3": {"300 K": 1e+21, "600 K": 1e+21, "900 K": 1e+21}, "seebeck_coefficient_at_that_power_factor_microvolt_per_K": {"300 K": 59, "600 K": 91, "900 K": 117}, "with_a_coefficient_of_at_least_100_microvolt_per_K": {"highest_power_factor_over_relaxation_time_1e10_W_per_m_K2_s": {"300 K": 3.0, "600 K": 19}, "doping_at_that_power_factor_per_cm3": {"300 K": 3e+19, "600 K": 6e+20}, "seebeck_coefficient_at_that_power_factor_microvolt_per_K": {"300 K": 137, "600 K": 100}}, "gap_of_these_bands_eV": 1.4}, "ground_state": {"method": "r²SCAN+rVV10", "program": "dft", "energy_above_hull_meV_per_atom": 4, "magnetic_order": "none"}, "notes_on_the_results": {"notes": ["The bands have a gap of 1.40 eV, against a gap of 1.61 eV without spin–orbit coupling.", "The sums count the calculated bands' states within 1.2 eV of the band edges, with BoltzTraP2's limit on the Fermi function's argument (fd._FD_XMAX) set to 60. For the second set, our script finds the mean squared velocity at each energy in bins of 0.005 meV, on up to eight randomly shifted k-meshes.", "BoltzTraP2 interpolated the bands from 845 k-points that symmetry leaves distinct, and misses further points near the edges by about 4 meV. The crystal's lattice planes lie up to 14.1 Å apart, so each k-point near a band edge was put on a line of 16 across the zone, at right angles to those planes. As a check, the sums were repeated with lines of half as many, and with a Fourier series that is smoother from one line to the next, each time with other random shifts. That changes the given tables of Seebeck coefficients and conductivities by 2% or less, with a coefficient's size taken as at least 86 μV/K and at most 500.", "The undoped values hang on the gap, and the coefficient above all on the assumption that electrons and holes have the same relaxation time. At 900 K they hold only for a perfect crystal, since a real one's defects can outnumber so few carriers. At 300 and 600 K so few carriers cross the gap that they aren't given.", "The highest power factor is sought among the dopings of 10¹⁷ to 10²¹ per cm³ that give the coefficient the carriers' own sign, and leave the Fermi level within 0.5 eV of the gap. At 300, 600 and 900 K it is still rising at one of those limits. At 300 and 600 K its coefficient is under 100 μV/K in size, so the carriers' own conduction of heat would leave a poor thermoelectric."]}, "run_times": {"this_property": ["r²SCAN single point, 2 runs (8 atoms): 6 s (32 k-points) and 11 s (144 k-points) on 4 vCPUs (AMD EPYC).", "r²SCAN single point with band energies, 3 runs (8 atoms, 32 k-points): from 8 s (bands at 7 k-points) to 12 s (bands at 42 k-points) on 4 vCPUs (AMD EPYC), summing to 30 s.", "r²SCAN+SOC single point with band energies, 3 runs (8 atoms, 32 k-points): from 12 s (bands at 26 k-points) to 43 s (bands at 181 k-points) on 16 vCPUs (AMD EPYC), summing to 81 s.", "r²SCAN+SOC single point with band energies (8 atoms, 32 k-points, bands at 9 k-points): 18 s on 4 vCPUs (AMD EPYC).", "r²SCAN+SOC single point with band energies, 3 runs (8 atoms, 32 k-points, bands at 189 k-points): 2.4 to 5.1 min each on 4 vCPUs (Intel Xeon), summing to 10 min.", "BoltzTraP2, band interpolation and Boltzmann transport, 3 runs (8 atoms, 10 bands): from 23 s to 35 s (both of those: 845 irreducible k-points) on 4 vCPUs, summing to 85 s.", "Together these used 71 vCPU-minutes."]}}